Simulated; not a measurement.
{"formula": "C", "space_group": "P6_3/mmc", "property": "the elastic constants, and the bulk, shear and Young's moduli", "method": {"name": "small strains, starting from the crystal as relaxed in revTPSS", "program": "VASP 6.6.1", "run_in": "revTPSS", "as_run": ["VASP strained the relaxed crystal, in revTPSS."], "by_quantity": ["elastic constant C₁₁, elastic constant C₁₂, elastic constant C₁₃, elastic constant C₃₃, elastic constant C₄₄, elastic constant C₆₆: revTPSS; from a calculation that gave no moduli"], "in_general": "The cell is strained slightly along each independent direction, its atoms are relaxed, and the elastic constants are read from the stresses, in the ground state's own method and magnetic order. The moduli are Hill's means for a dense polycrystal at 0 K. They say how a perfect crystal gives at first, and nothing of when it yields or breaks. Our DFT code, VASP or ABINIT gives the forces and stresses, and our own scripts fit the constants to them. Outside our DFT code they also relax the atoms, and they correct VASP's stress for its cutoff."}, "notes": ["VASP strained the relaxed crystal, in revTPSS."], "caution": "Some of these results are doubtful; see the notes after them.", "values": {"bulk_modulus_in_GPa": null, "shear_modulus_in_GPa": null, "Young's_modulus_in_GPa": null}, "structure": {"cell": {"a": 2.464, "c": 30.137}, "sites": [["C", "2b", 0, 0, 0.25], ["C", "2c", "1/3", "2/3", 0.25]], "relaxed_in": "revTPSS", "starting_structure": "a measured one from the Crystallography Open Database"}, "notes_on_the_results": {"notes": ["Elastic constants in GPa (atoms relaxed under strains of about 1%, x along a and y in the plane of a and b): C₁₁ = 236, C₁₂ = 41.4, C₁₃ = −0.1, C₃₃ = 0.0, C₄₄ = 0.0.", "No moduli are given, since the strain ε₃ costs too little to tell whether the crystal is mechanically stable."], "on_the_method": {"caveats": ["Its layers, chains or molecules are all but unbound in this functional, so its volume probably depends on where the relaxation stopped."]}}, "run_times": {"this_calculation": ["The learned potential PET-OMat, finite-difference Hessian to precondition DFT's relaxation, 4 runs (4 atoms): 1 to 12 s each on 4 vCPUs (AMD EPYC), summing to 26 s.", "VASP, revTPSS relaxation in a fixed cell for the elastic constants, 2 runs (4 atoms, 578 k-points, cell with vacuum, 1 step): 2.2 to 2.3 min each on 4 vCPUs (AMD EPYC).", "VASP, revTPSS relaxation in a fixed cell for the elastic constants, 2 runs (4 atoms, 578 k-points, cell with vacuum, 2 steps): 2.1 to 2.5 min each on 16 vCPUs (AMD EPYC).", "Together these used 94 vCPU-minutes."]}}